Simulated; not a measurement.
{"formula": "Rh2O3", "space_group": "Pbcn", "property": "point defect", "of": {"defect": "interstitial Rh"}, "method": {"name": "HSE06 supercell at one k-point, with the atoms held where r²SCAN left them after a search in PBEsol, and corrected for its size, with a higher spin's energy counted from its closed shell's by a second code", "program": "VASP 6.6.1, with our DFT code for the band gap and the permittivities, our DFT code for the energy of a higher spin against its closed shell, and pydefect 0.10.1 for the correction", "known_error": "This sort of defect wasn't checked systematically, but donors' levels deeper than 0.1 eV were 0.3 eV from measured ones on average, and anion vacancies' 0.5 eV. None of those checks against measurement had a state whose energy was counted from its closed shell's by a second code, as one is here."}, "notes": ["Charges from +4 to −1 were calculated, in a supercell of 80 atoms whose images lie 10.4 Å apart. There, at one mean-value k-point, away from Γ, VASP relaxed 28 defect structures with PBEsol, and then, with r²SCAN, the best at each charge that the defect held. A relaxation stops, often at its first step in the second functional, once it is predicted to gain under 4 meV more in the first or 8 meV in the second, and that gain is counted. One that runs out of steps may have up to 50 meV left. The size correction (after Kumagai and Oba) uses a static permittivity of 15.7 to 18.1 by axis.", "The remaining notes are on the crystal's structure and ground state.", "The measured crystal that matches it was made under high pressure, and may be only metastable at normal pressure."], "caution": "Some of these results are doubtful; see the notes after them.", "values": {"host_band_gap_eV": 2.54, "stable_charges": [3, 2, 1, 0, -1], "transition_levels": [{"charges": "+3/+2", "above_valence_band_eV": 0.44, "below_conduction_band_eV": 2.1}, {"charges": "+2/+1", "above_valence_band_eV": 0.45, "below_conduction_band_eV": 2.09}, {"charges": "+1/0", "above_valence_band_eV": 1.49, "below_conduction_band_eV": 1.05}, {"charges": "0/-1", "above_valence_band_eV": 2.5, "below_conduction_band_eV": 0.04}]}, "structure": {"cell": {"a": 7.265, "b": 5.183, "c": 5.389}, "sites": [["Rh", "8d", 0.1063, 0.2497, 0.0308], ["O", "4c", 0, 0.5511, 0.25], ["O", "8d", 0.1512, 0.1062, 0.3872]], "relaxed_in": "r²SCAN", "starting_structure": "a measured one from the Crystallography Open Database"}, "ground_state": {"method": "r²SCAN", "program": "our DFT code", "energy_above_hull_meV_per_atom": 0, "magnetic_order": "none"}, "notes_on_the_results": {"notes": ["VASP then ran HSE06 on six of the defect's structures and on the perfect cell, with the atoms held. Those are the states that were stable in r²SCAN or might become so, with any other spin that lay lowest in PBEsol but that neither of the two could hold, and the hybrid hasn't tested any other charge. The valence-band top is the perfect cell's highest level, moved by r²SCAN's step from its k-point to the true top, and the gap of 2.5 eV is HSE06's by our DFT code.", "As the Fermi level rises through the gap, the defect's charge goes from +3 to +2, then +1, then 0, then −1. (+3/+2) lies 0.44 eV above the valence-band top and 2.10 eV below the conduction-band bottom. (+2/+1) lies 0.45 eV above the valence-band top and 2.09 eV below the conduction-band bottom. (+1/0) lies 1.49 eV above the valence-band top and 1.05 eV below the conduction-band bottom. (0/−1) lies 2.50 eV above the valence-band top and 0.04 eV below the conduction-band bottom.", "At a charge of +3, with two unpaired electrons and 48% of the atoms' spin on two Rh, it has 5 O at 1.95 to 2.33 Å and 1 Rh at 2.26 Å, and one Rh atom has moved 1.1 Å away from it. At a charge of +2, with one unpaired electron and 58% of the atoms' spin on one Rh, it has 2 O at 1.83 to 1.95 Å, and one Rh atom has moved 1.0 Å away from it. At a charge of +1, with two unpaired electrons and 66% of the atoms' spin on two Rh, it has 2 O at 1.84 to 1.95 Å, and one Rh atom has moved 1.0 Å away from it. At a charge of 0, with three unpaired electrons and 69% of the atoms' spin on two Rh, it has 2 O at 1.84 to 1.96 Å, and one Rh atom has moved 1.0 Å away from it. At a charge of −1, it has 3 O at 1.91 to 2.13 Å and 1 Rh at 2.27 Å, and one Rh atom has moved 0.8 Å away from it.", "Where a closed shell's last filled and first empty orbitals lay close in energy and were at least partly localised, our DFT code relaxed it in r²SCAN both without spin and as a triplet. For the charge of +3, where they lay 0.29 eV apart, the triplet was then relaxed in VASP too, and there it lies 0.06 eV higher than the closed shell. So the spin at +3 is unsure in r²SCAN. Our DFT code then ran HSE06 on both spins, each held at its own structure in r²SCAN. The higher spin's energy is VASP's for the closed shell plus our DFT code's difference, and its atoms' spins are our DFT code's, by Hirshfeld's partition. In HSE06 the triplet at +3 is 0.21 eV lower than the closed shell, and takes its place. No state with opposed spins and no net moment was sought.", "In HSE06 some of the charge is in a band at a charge of +4, so that state is left out.", "At a charge of +3, HSE06 leaves a force of 1.4 eV/Å, net of any in the perfect cell, on an atom, so that state might gain up to some tenths of an eV by relaxing.", "Where Rh has a partly filled d or f shell, its levels are less sure, since its structures and spins come from semilocal functionals, and a hybrid too can misplace such a shell. Not every starting structure settled in the search for a distortion that traps an electron at a charge of +3, so a lower state at a charge of +2 may have been missed.", "Each charge's spin was chosen at a k-point that splits degenerate levels, and in PBEsol unless another came close there or a triplet was run as above, so a higher one may be the true one. Only its likeliest places were calculated, so a lower one may have been missed. Only the nearest neighbours are listed, so longer bonds may be left out.", "The charge +2 is stable by only 0.01 eV, which is within this method's error, so it may not be stable at all. The level (0/−1) lies so near the conduction-band bottom that the charge −1 may not be stable. In such a compound of Rh, HSE06's gap may be too wide as well as too narrow, and the levels' depths err with it.", "The remaining notes are on the crystal's structure and ground state.", "In our tests on compounds of Rh, Ir, Pd, Pt or Au with oxygen or a halogen, so narrow a gap in r²SCAN was typically 45 to 65% narrower than HSE06's, which may itself be too wide."]}, "run_times": {"this_property": ["Our DFT code, r²SCAN single point (20 atoms, 54 k-points): 7 s on 4 vCPUs (AMD EPYC).", "Our DFT code, HSE06 single point with band energies (20 atoms, 90 k-points, bands at 4 k-points): 3.0 min on 16 vCPUs (AMD EPYC).", "Our DFT code, r²SCAN single point with band energies (20 atoms, 96 k-points, bands at 4 k-points): 13 s on 4 vCPUs (AMD EPYC).", "Our DFT code, r²SCAN DFPT Γ-point phonons, permittivity and Born charges with their ground state (20 atoms, 120 k-points, further k-points of its own for the field's response): 73 s on 16 vCPUs (AMD EPYC).", "pydefect, finite-size charge corrections, 37 runs: 1 to 4 s each on 4 vCPUs, summing to 89 s.", "Our DFT code, r²SCAN relaxation of a supercell's atoms, to compare its spins, 2 runs (81 atoms, 1 k-point): 5.6 min (7 steps) and 6.7 min (spin-polarised, 9 steps) on 4 vCPUs (Intel Xeon).", "Our DFT code, HSE06 single point of a supercell, to compare its spins, 2 runs (81 atoms, 1 k-point): 2.4 min and 5.2 min (spin-polarised) on 4 vCPUs (Intel Xeon).", "Its runs, timed or not, include those on the perfect crystal, and the semilocal search for the defect's structures."]}}